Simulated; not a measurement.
{"formula": "Sr3MgPtO6", "space_group": "R-3c", "property": "point defect", "of": {"defect": "Ho on Sr's site"}, "method": {"name": "r²SCAN supercell at one k-point, searched from several starting structures in PBEsol, corrected for its size, and set against HSE06's band edges, with the 4f electrons of Ho held in the core, as many as Ho³⁺ has", "program": "VASP 6.6.1, with our DFT code for the band edges and the permittivity, and pydefect 0.10.1 for the correction", "known_error": "This sort of defect wasn't checked systematically, but donors' levels deeper than 0.1 eV were 0.4 eV from measured ones on average, and anion vacancies' 0.6 eV; any level at which the 4f shell of Ho gains or loses an electron is missing, and so is any charge that needs one; formation energies were 0.5 eV off for Schottky and Frenkel pairs, nearly all in halides, and a like calculation of neutral oxygen vacancies was 0.8 eV off."}, "notes": ["Charges from +1 to −3 were calculated, in a supercell of 66 atoms whose images lie 9.6 Å apart. There, at one mean-value k-point, away from Γ, VASP relaxed 19 defect structures with PBEsol, and then, with r²SCAN, the best at each charge that the defect held. A relaxation stops, often at its first step in the second functional, once it is predicted to gain under 4 meV more in the first or 8 meV in the second, and that gain is counted. One that runs out of steps may have up to 50 meV left. The size correction (after Kumagai and Oba) uses a static permittivity of 11.6 to 11.9 by axis.", "The band edges are HSE06's, by our DFT code, 4.5 eV apart. Aligned by the mean electrostatic potential, HSE06's valence-band top lies 0.89 eV below r²SCAN's, and its conduction-band bottom 0.49 eV above r²SCAN's, whose gap is 3.11 eV with the supercell's settings. These values leave out spin–orbit coupling, which narrows the ground state's gap by 0.07 eV. Unless it is said below, a deep level stays put while those edges move, so its depth changes by that edge's shift.", "Only the nearest neighbours are listed, so longer bonds may be left out.", "The remaining notes are on the crystal's structure and ground state.", "In our tests on compounds of Rh, Ir, Pd, Pt or Au with oxygen or a halogen, the gap in r²SCAN was typically 30 to 50% narrower than HSE06's, which may itself be too wide."], "caution": "Some of these results are doubtful; see the notes after them.", "structure": {"cell": {"a": 9.637, "c": 11.114}, "sites": [["Sr", "18e", 0.3655, 0, 0.25], ["Mg", "6a", 0, 0, 0.25], ["Pt", "6b", 0, 0, 0], ["O", "36f", 0.0211, 0.1724, 0.3841]], "relaxed_in": "r²SCAN", "starting_structure": "a measured one from the Crystallography Open Database"}, "values": {"stable_charges": null, "transition_levels": null, "formation_energy_with_fermi_level_at_valence_band_top_eV": null, "formation_energy_with_fermi_level_in_mid_gap_eV": null}, "ground_state": {"method": "r²SCAN", "program": "our DFT code", "energy_above_hull_meV_per_atom": 0, "magnetic_order": "none"}, "notes_on_the_results": {"notes": ["The defect's levels aren't settled, since at a charge of 0, −1, −2 and −3 a run didn't finish or didn't settle.", "The study goes on without counting those runs of the defect, so none of the numbers below is settled. As the Fermi level rises through the gap, the defect's charge goes from +1 to 0, then −1, then −2, then −3. (+1/0) lies 2.88 eV above the valence-band top and 1.61 eV below the conduction-band bottom: its electron traps itself on a single Pt (one with 6 O neighbours). That comes from the closed shell's own orbital, counted from the band edge, which avoids the self-interaction that spreads such a carrier. This level moves with that edge, so HSE06's shift is no part of its depth. (0/−1) isn't settled: it comes out 3.36 eV above the valence-band top and 1.13 eV below the conduction-band bottom, but would move towards the trapped electron's level by as much as that one is too deep. The crossing (+1/−1) doesn't depend on that, and lies 3.12 eV above the valence-band top. (−1/−2) lies 3.44 eV above the valence-band top and 1.05 eV below the conduction-band bottom. (−2/−3) lies 3.55 eV above the valence-band top and 0.94 eV below the conduction-band bottom. A missing state could only deepen the donor level.", "At a charge of +1, it has 8 O at 2.30 to 2.69 Å, where Sr had 8 O at 2.47 to 2.72 Å. At a charge of −1, it has 8 O at 2.02 to 2.83 Å, where Sr had 8 O at 2.47 to 2.72 Å. At a charge of −2, with one unpaired electron and 55% of the atoms' spin on one Pt, it has 8 O at 2.05 to 2.78 Å, where Sr had 8 O at 2.47 to 2.72 Å. At a charge of −3, it has 8 O at 2.07 to 2.87 Å, where Sr had 8 O at 2.47 to 2.72 Å, and 2 O atoms have moved 0.8 Å off their sites. At a charge of 0 the defect has the trapped electron. 51% of its orbital is on one Pt, with 35% in all on two O nearby. The Pt's 6 bonds to O, of 2.02 to 2.05 Å, lengthen by between 0.02 and 0.23 Å.", "Formation energy, not settled: 1.67 eV with the Fermi level in mid-gap (−0.57 eV at the valence-band top and −0.81 eV at the conduction-band bottom), under the conditions of growth that favour the defect most, with chemical potentials, counted from the elements at 0 K, of −7.85 eV for Ho and −4.92 eV for Sr, in equilibrium with elemental Pt, solid MgO from the Materials Project, solid Ho₂O₃ from the Materials Project and solid Ho₂Pt₂O₇ from the Materials Project. Where the energy is below zero, the defect would form until it had moved the Fermi level.", "At a charge of 0 the defect can capture a hole from the valence-band top, which frees 2.88 eV. Its luminescence isn't settled, since its levels aren't, so these numbers are only for information. The atoms then move, by 2.6 amu^½ Å in mass-weighted distance, and give 1.37 eV to phonons, so the emission peaks at 1.51 eV. Of that relaxation, 0.32 eV is the correction for the cell's size, mostly for the ions' polarisation beyond it. The motion and its forces are only those within the cell. By the forces that set off that motion, the phonons' mean energy is 55 meV, and so the Huang–Rhys factor is 25. That makes the band 0.65 eV wide at half its height in the cold, and 0.73 eV at 300 K. The two states' parabolas cross 0.42 eV up, which is the classical barrier to capture without light. Any error in HSE06's gap passes into these energies.", "At a charge of 0, −1, −2 and −3 at least one starting structure didn't settle, or rearranged the whole cell, and is left out. The 4f electrons of Ho are held in the core, so any band edge, level or trapping that they would bring is left out."]}, "run_times": {"this_property": ["Our DFT code, r²SCAN single point (22 atoms, 32 k-points): 12 s on 4 vCPUs (AMD EPYC).", "Our DFT code, HSE06 single point with band energies (22 atoms, 3×3×3 k-mesh, bands at 3 k-points): 65 s on 16 vCPUs (AMD EPYC).", "Our DFT code, r²SCAN single point with band energies (22 atoms, 80 k-points, bands at 4 k-points): 21 s on 4 vCPUs (AMD EPYC).", "Our DFT code, r²SCAN DFPT Γ-point phonons, permittivity and Born charges with their ground state (22 atoms, 32 k-points, further k-points of its own for the field's response): 38 s on 16 vCPUs (AMD EPYC).", "pydefect, finite-size charge corrections, 17 runs: 2 to 3 s each on 4 vCPUs, summing to 36 s.", "Its runs, timed or not, include those on the perfect crystal, and any on an element, but not those behind its hull of competing phases."]}}